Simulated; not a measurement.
{"formula": "CeRhAs", "space_group": "Pnma", "property": "a calculation that gave no result", "of": {"calculation": "spin-polarised G₀W₀", "settings": {"start": "r²SCAN"}}, "method": {"name": "spin-polarised G₀W₀, for the crystal as relaxed in r²SCAN", "program": "VASP 6.6.1"}, "notes": ["The remaining notes are on the crystal's structure and ground state.", "r²SCAN leaves the 4f electron of trivalent Ce at the Fermi level, which can make an insulator a metal. A partly filled 4f shell has several states in r²SCAN, and a calculation can end in one that is up to 0.1 eV per atom above the lowest.", "In our tests on intermetallic compounds and pnictides of trivalent Ce, HSE06 closed so narrow a gap in about half, and widened it in most others. So the gap in r²SCAN can be too wide as well as too narrow, and the crystal may be a metal.", "r²SCAN can choose the wrong magnetic order, or give one to a crystal that really has none."], "structure": {"cell": {"a": 7.688, "b": 4.431, "c": 7.137}, "sites": [["Ce", "4c", -0.0091, 0.25, 0.2314], ["Rh", "4c", 0.2551, 0.25, 0.557], ["As", "4c", 0.2792, 0.25, 0.9053]], "relaxed_in": "r²SCAN", "starting_structure": "a measured one from the Crystallography Open Database"}, "ground_state": {"method": "r²SCAN", "program": "our DFT code", "energy_above_hull_meV_per_atom": 0, "magnetic_order": "antiferromagnetic"}, "notes_on_the_results": {"notes": ["In so large a cell the basis's effect is found with parallel spins, and with those r²SCAN+U didn't reach self-consistency."]}, "run_times": {"this_calculation": ["VASP, ground state for G₀W₀, unfinished (12 atoms, 2 k-points): 1.7 min on 16 vCPUs (Intel Xeon).", "VASP, ground state for G₀W₀, with its SCF unconverged (12 atoms, 2 k-points): 18 min on 16 vCPUs (AMD EPYC).", "Together these used 5.4 vCPU-hours."]}}